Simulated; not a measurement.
{"formula": "BaAg5Sn7", "space_group": "Imm2", "property": "orbital make-up of the electronic states", "method": {"name": "r²SCAN, with Löwdin's projections of the states", "program": "our DFT code", "known_error": "In our tests on 61 crystals, our DFT code and VASP agreed within 0.05 eV on a centre and 1 point on a share nine times in ten, but another choice of orbitals often changes a share by 10 to 60% of itself, and typically moves a centre by 0.1 eV, or by 0.3 for an early metal's d and 0.7 for a metal's p."}, "notes": ["Our DFT code projects the states on free atoms' orbitals, made orthogonal by Löwdin's method, and our own script averages over energy, so counts and shares are approximate.", "A shell's centre is the mean energy of the middle 80% of its filled states, over all its element's atoms, and its marks are the means around their 10% and 90% points. Its count includes its share of the bonds, so a formally empty shell has one too.", "Energies are from the Fermi level, and states are counted down to −12 eV, or −17 for Ba 5p, Sn 5s and Sn 5p. A shell may have gaps between its marks, so its centre is a mean and needn't be a level. Weight in a distant band can pull a mark far out, and the centre too.", "Densities of states are of both spins, and are converged to about 5%, except beside narrow peaks and in dips. Those at the Fermi level are averaged over about 0.1 eV, so beside a steep edge they take in its tail.", "The rest of the states lies in shells that aren't named, such as most elements' outer s, or in no orbital, as between the atoms. Most metals' empty p shells aren't projected on, so their neighbours' counts and shares take in part of that weight.", "The empty d shell of Ba is projected on for the shares, and not for the counts.", "The d shell of Ba is wide enough to take in part of the neighbours' states, so its weight at the Fermi level can be too high.", "These states are calculated without spin–orbit coupling, which would split Ba 5p and Sn 5p.", "The remaining notes are on the crystal's structure and ground state.", "r²SCAN puts grey tin, the reference for Sn, about 0.1 eV per atom too far below white tin, the metal (against the real difference in Mehl et al., arXiv:2010.07168). So a metal's formation energy can be about 0.1 eV too high for each Sn atom, as our fit to measured intermetallics also finds, with a wide scatter. That changes its energy above the hull only where elemental Sn is a competing phase."], "structure": {"cell": {"a": 5.928, "b": 10.83, "c": 9.844}, "sites": [["Ba", "2a", 0, 0, 0], ["Ag", "2b", 0, 0.5, 0.2621], ["Ag", "8e", 0.2469, 0.2352, 0.7418], ["Sn", "2a", 0, 0, 0.3518], ["Sn", "2a", 0, 0, 0.6491], ["Sn", "2b", 0, 0.5, 0.7299], ["Sn", "4d", 0, 0.3037, 0.4884], ["Sn", "4d", 0, 0.3407, -0.0043]], "relaxed_in": "r²SCAN", "starting_structure": "a calculated one from the Alexandria database"}, "values": {"filled_shells": {"Ba 5p": {"electrons_per_atom": 6.0, "centre_eV": -14.07, "lower_mark_eV": -14.1, "upper_mark_eV": -13.5}, "Ag 4d": {"electrons_per_atom": 9.8, "centre_eV": -5.14, "lower_mark_eV": -6.1, "upper_mark_eV": -4.2}, "Sn 5s": {"electrons_per_atom": 1.7, "centre_eV": -6.98, "lower_mark_eV": -9.8, "upper_mark_eV": -1.8}, "Sn 5p": {"electrons_per_atom": 2.7, "centre_eV": -3.16, "lower_mark_eV": -7.5, "upper_mark_eV": -0.6}}, "states_at_the_fermi_level_per_eV_per_atom": 0.34, "mean_states_per_eV_per_atom_in_ranges_from_the_fermi_level": {"−1.5 to 0 eV": 0.38, "−0.3 to 0 eV": 0.37, "0 to 0.3 eV": 0.33, "0 to 1.5 eV": 0.42}, "shares_at_the_fermi_level_percent": {"Sn 5p": 59, "Sn 5s": 14, "Ba 5d": 8, "Ag 4d": 5, "the rest": 14}, "states_at_the_fermi_level_per_eV_per_atom_of_its_element": {"Ba 5d": 0.35, "Ag 4d": 0.048, "Sn 5s": 0.086, "Sn 5p": 0.37}}, "ground_state": {"method": "r²SCAN", "program": "our DFT code", "energy_above_hull_meV_per_atom": 127, "magnetic_order": "none"}, "notes_on_the_results": {"notes": ["Within 1.5 eV of the Fermi level the density of states, per eV and atom and averaged over about 0.1 eV, is highest (0.53) at the upper end of that range. Within 1.5 eV of the Fermi level it is lowest (0.31) at +0.05 eV."]}, "run_times": {"this_property": ["Our DFT code, r²SCAN single point with density of states, 2 runs (13 atoms, 7×7×7 k-mesh, 13×13×13 k-mesh for the density of states): 3.1 to 3.8 min each on 16 vCPUs (Intel Xeon).", "Of these, the runs added for the analysis of the shells (methods run: r²SCAN) used 49 vCPU-minutes.", "Of these, the runs added for the analysis of the Fermi level (methods run: r²SCAN) used 61 vCPU-minutes.", "A calculation may also rest on runs that weren't added for it."]}}